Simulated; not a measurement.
{"formula": "TlCeTeS", "space_group": "R3m", "property": "magnetic ground state among collinear orders", "method": {"name": "r²SCAN+rVV10", "program": "dft", "known_error": "On compounds of Ce, Yb and the actinides in our tests, it told rightly whether a magnet has a net moment or is an antiferromagnet in 29 of 41, and gave moments to 30 of 43 that have no magnetic order. Its competing phases and elements may have used any of our builds. Put on one zero, their energies agreed within 0.13 meV per atom in nine of ten, but about one magnetic run in fifty ended in another state."}, "notes": ["The moments are spins alone, and a site's is that within a sphere whose radius is about 0.4 of its atom's shortest bond.", "The values with spin–orbit coupling rest on a further run, with no atom moved and the spins started along c. All the others leave it out. A small change in Ce's spin doesn't show that the coupling matters little.", "r²SCAN leaves the 4f electron of trivalent Ce at the Fermi level, which can make an insulator a metal. A partly filled 4f shell has several states in r²SCAN, and a calculation can end in one that is up to 0.1 eV per atom above the lowest.", "The moment on Ce is the spin alone, without the orbital moment, which opposes the spin and is usually larger."], "caution": "Some of these results are doubtful; see the notes after them.", "structure": {"cell": {"a": 4.393, "c": 23.112}, "sites": [["Tl", "3a", 0, 0, 0], ["Ce", "3a", 0, 0, 0.488], ["Te", "3a", 0, 0, 0.2399], ["S", "3a", 0, 0, 0.7649]], "relaxed_in": "r²SCAN+rVV10", "starting_structure": "a calculated one from the Open Quantum Materials Database"}, "values": {"magnetic_order": "antiferromagnetic", "kind_of_order_is_decided_in_this_method": false, "net_moment_μB_per_formula_unit": 0.0, "site_moments_μB": {"Ce": [1.01, -1.01]}, "with_spin_orbit": {"sizes_of_spin_moments_μB": {"Ce": 1.0}}, "without_it_on_the_same_k_points": {"sizes_of_spin_moments_μB": {"Ce": 1.01}}, "list_of_orders_from_another_structure_or_filling": [{"order": "the ground state's order (spins opposed in none of the Ce–Ce pairs at 4.36 Å and all at 8.14 Å)", "energy_meV_per_magnetic_atom": -262}, {"order": "spins opposed in 2/3 of the Ce–Ce pairs at 4.36 Å and 1/3 at 8.14 Å", "energy_meV_per_magnetic_atom": -262}, {"order": "spins opposed in 2/3 of the Ce–Ce pairs at 4.36 Å and 2/3 at 8.14 Å", "energy_meV_per_magnetic_atom": -262}, {"order": "parallel spins", "energy_meV_per_magnetic_atom": 0}]}, "ground_state": {"method": "r²SCAN+rVV10", "program": "dft", "energy_above_hull_meV_per_atom": 61}, "notes_on_the_results": {"notes": ["By their coarse meshes of k-points, the list's energies can be several meV off.", "The magnetic order is undecided, since the states that were compared may fill their orbitals differently. The values are for the one that ends lowest. Spins are parallel out to 7.61 Å, and opposed in all of the Ce–Ce pairs at 8.11 Å and in none at 8.79 Å. The spins form alternating (001) layers, 7.7 Å apart.", "This is the lowest state found from nine collinear starts. The list's distances and energies, per Ce, are from rougher runs with fewer k-points, on the structure to which parallel spins first relaxed. With the two compared states relaxed and with the full k-points, this state lies 57 meV per Ce below parallel spins. The list leaves out the state without moments, which lies at +350. In the list, the state at 0 is a metal.", "In our runs on such 4f spins, the parallel order and the best opposed one mostly lie within a few meV, so a difference this large probably comes from another filling of the 4f orbitals. So the order is in doubt.", "Parallel spins gain 209 meV per Ce on leaving the crystal's symmetry, under which the electrons share a degenerate level's orbitals equally. That comes from filling some of those orbitals rather than others, together with the distortion, and mostly from the filling if the atoms hardly move. The comparison of the orders allows for it.", "Spin–orbit coupling, which the search of orders leaves out, splits an f shell's levels by itself, so the real crystal may gain nothing by distorting.", "The list is from before parallel spins gained 209 meV per Ce, so its differences hold much of that gain, and aren't couplings of the spins.", "Beside the open 4f shell of trivalent Ce, the gap in r²SCAN+rVV10 usually opens at the 4f levels, and one of this size was typically a third of HSE06's in our tests."]}}